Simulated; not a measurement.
{"formula": "Mg3MoN4", "space_group": "Pmn2_1", "property": "band gap under pressure", "method": {"name": "r²SCAN, from cells of slightly less and more volume with the shape and atoms relaxed, at 0 K", "program": "dft", "known_error": "In our tests of r²SCAN on nine mostly stiff crystals without moments, the gap's dE/d ln V was on average 1.0 eV from the measured one and its dE/dP 7 meV per GPa, though a soft crystal's error per GPa can be many times that."}, "notes": ["The remaining notes are on the crystal's structure and ground state.", "The gap in r²SCAN is typically 20 to 30% too narrow, by our tests."], "caution": "The crystal's structure or ground state is in some doubt; see the notes after the results.", "structure": {"cell": {"a": 6.727, "b": 5.816, "c": 5.227}, "sites": [["Mg", "2a", 0, 0.1612, 0], ["Mg", "4b", 0.2476, 0.3309, 0.4993], ["Mo", "2a", 0, 0.8293, 0.4905], ["N", "2a", 0, 0.1351, 0.5967], ["N", "2a", 0, 0.8266, 0.1379], ["N", "4b", 0.2306, 0.6774, 0.5974]], "relaxed_in": "r²SCAN", "starting_structure": "a calculated one from the Materials Project"}, "values": {"gap_slope_with_pressure_meV_per_GPa": 17.0, "gap_slope_with_log_volume_eV": -2.14, "least_direct_gap_slope_with_log_volume_eV": -1.91, "hydrostatic_bulk_modulus_GPa": 126}, "ground_state": {"method": "r²SCAN", "program": "dft", "energy_above_hull_meV_per_atom": 0, "band_gap_eV": 3.45, "magnetic_order": "none"}, "notes_on_the_results": {"notes": ["With 2% less and more volume (steps of 0.02 in ln V), and the shape and atoms relaxed, the pressure changes by +2.60 and −2.43 GPa, which is a bulk modulus of 126 GPa. Each 1% of volume changes a by 0.24%, b by 0.24% and c by 0.52%.", "The r²SCAN gap changes by +43 meV when squeezed and by −43 meV when stretched, so dE/d ln V is −2.14 eV and dE/dP is 17.0 meV per GPa.", "The least direct gap changes by +38 meV when squeezed and by −38 meV when stretched, so its dE/d ln V is −1.91 eV and its dE/dP is 15.2 meV per GPa.", "The remaining notes are on the crystal's structure and ground state.", "Learned potentials relaxed some other structures of this formula and put them higher, and DFT didn't calculate them, so one may still be lower."]}, "run_times": {"this_property": ["r²SCAN relaxation in a fixed cell, 8 runs (16 atoms, 200 k-points): from 15 s (2 steps) to 60 s (4 steps) on 16 vCPUs, summing to 4.4 min.", "r²SCAN single point with band energies, 3 runs (16 atoms, 48 k-points, bands at 45 k-points): 18 s each on 4 vCPUs (AMD EPYC), summing to 54 s.", "Together these used 75 vCPU-minutes."]}}